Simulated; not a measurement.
{"formula": "BaAgSn3", "space_group": "I4mm", "property": "Mössbauer parameters", "of": {"nucleus": "119Sn"}, "method": {"name": "r²SCAN", "program": "dft", "known_error": "In our tests its isomer shifts missed 27 measured ones by 0.12 mm/s on average, and its splittings were typically a quarter off, and too large for tin(II)."}, "notes": ["The parameters are for atoms at rest. Velocities are for the γ ray of 23.87 keV. The splitting has the sign of eQVzz, for the excited level's tabulated quadrupole moment Q of −132 mb (Stone, IAEA, INDC(NDS)-0833, 2021). A site's number counts its element's sites in the structure's order.", "The isomer shift is against CaSnO₃ or SnO₂, from the density at the nucleus by a straight line that is fitted to the measured shifts of 27 sites. How well it ranks similar crystals hasn't been tested.", "Spin–orbit coupling is left out, which can move the gradients at and beside Sn. In our tests it moved some heavy elements' by next to nothing, and Bi's in Bi₂Se₃ by over half."], "values": {"sites": {"Sn1": {"isomer_shift_mm_per_s": 2.12, "quadrupole_splitting_mm_per_s": 0.67, "Vzz_1e21_V_per_m2": -8.08, "asymmetry": 0, "Vzz_axis": "along c (towards a neighbouring Ag)"}, "Sn2": {"isomer_shift_mm_per_s": 2.38, "quadrupole_splitting_mm_per_s": 1.24, "Vzz_1e21_V_per_m2": -13.8, "asymmetry": 0.73, "Vzz_axis": "along c"}}, "mean_isomer_shift_mm_per_s": 2.29}, "structure": {"cell": {"a": 5.059, "c": 11.349}, "sites": [["Ba", "2a", 0, 0, 0], ["Ag", "2a", 0, 0, 0.3607], ["Sn", "2a", 0, 0, 0.6031], ["Sn", "4b", 0, 0.5, 0.2497]], "relaxed_in": "r²SCAN", "starting_structure": "a calculated one from the Open Quantum Materials Database"}, "ground_state": {"method": "r²SCAN", "program": "dft", "energy_above_hull_meV_per_atom": 0, "magnetic_order": "none"}, "notes_on_the_results": {"notes": ["By Löwdin's projections, Sn1's valence shell holds 1.44 s and 2.75 p electrons, of which the p orbital along the axis of Vzz holds 1.02 electrons, and the two across it 0.87 each on average; Sn2's valence shell holds 1.55 s and 2.71 p electrons, of which the p orbital along the axis of Vzz holds 1.02 electrons, and the two across it 0.84 each on average. These counts move charge from anions to cations, so they compare only between sites with like neighbours, and to about 0.03 electron. In our tests an imbalance of under 0.2 electron followed the gradient poorly. In a few test crystals an s electron was worth about +3.6 mm/s of shift, and a p electron −0.4."]}, "run_times": {"this_property": ["r²SCAN single point with electric field gradients (5 atoms, 3,200 k-points): 14 s on 16 vCPUs (AMD EPYC).", "r²SCAN single point with electric field gradients (5 atoms, 1,600 k-points): 29 s on 4 vCPUs (AMD EPYC).", "r²SCAN single point (5 atoms, 600 k-points): 18 s on 4 vCPUs (AMD EPYC).", "Together these used 6.9 vCPU-minutes."]}}